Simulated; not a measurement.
{"formula": "Sc4CBr5", "space_group": "C2/m", "property": "relaxed structure and formation energy", "method": {"name": "r²SCAN+rVV10", "program": "dft", "known_error": "On compounds with a large volume per atom in our tests, it missed measured formation enthalpies by 0.06 eV per atom and volumes by 1.7% on average. Its competing phases and elements may have used any of our builds. Put on one zero, their energies agreed within 0.13 meV per atom in nine of ten, but about one magnetic run in fifty ended in another state."}, "notes": ["A learned potential took the relaxation's first steps, and DFT finished it. No distortion of lower symmetry was looked for, except any that an order of spins or orbitals brings, so the crystal may be unstable against one.", "The hull is built from a list of measured and predicted phases of these elements, in the same method. Most of those were relaxed by a learned potential and then loosely by DFT, which in a few left the potential's cell as it was.", "In our tests the cohesive energies of 22 transition metals missed by 0.4 eV per atom on average, and a compound carries its elements' errors in proportion.", "The states at the Fermi level are averaged over about 0.1 eV.", "A label such as Sc1 counts that element's sites, in the structure's order.", "The formation energy is relative to hcp Sc (ferromagnetic in r²SCAN+rVV10, unlike the real metal; the moments lower that metal by about 40 meV per Sc atom), graphite and solid Br₂.", "Our list of phases has no other structure of this formula, so none was compared."], "structure": {"cell": {"a": 16.76, "b": 3.589, "c": 7.567, "beta": 103.06}, "sites": [["Sc", "4i", 0.135, 0, 0.0692], ["Sc", "4i", 0.4999, 0, 0.8031], ["C", "2a", 0, 0, 0], ["Br", "2c", 0, 0, 0.5], ["Br", "4i", 0.3314, 0, 0.1725], ["Br", "4i", 0.3348, 0, 0.6612]], "relaxed_in": "r²SCAN+rVV10", "before_relaxation": {"source": "a calculated one, made by putting other elements into a structure from the Materials Project or the Crystallography Open Database and relaxing it with the learned potential PET-OMat", "space_group": "C2/m", "cell": {"a": 17.404, "b": 3.602, "c": 7.706, "beta": 102.76}, "sites": [["Sc", "4i", 0.1293, 0, 0.0662], ["Sc", "4i", 0.4998, 0, 0.8048], ["C", "2a", 0, 0, 0], ["Br", "2c", 0, 0, 0.5], ["Br", "4i", 0.3361, 0, 0.1682], ["Br", "4i", 0.3388, 0, 0.6682]]}}, "values": {"formation_energy_eV_per_atom": -1.624, "energy_above_hull_meV_per_atom": 0, "cohesive_energy_eV_per_atom": 4.82, "band_gap_eV": 0.0, "states_at_fermi_level_per_eV_per_atom": 0.44, "unenhanced_sommerfeld_coefficient_mJ_per_K2_per_mol_of_atoms": 1.04, "density_g_per_cm3": 4.43, "volume_Å3_per_atom": 22.17, "magnetic_order": "none", "dimensions_of_bonding": 3, "is_polar": false, "nearest_neighbours_Å": {"Sc–C": 2.2, "Sc–Br": 2.68}, "neighbours": {"Sc1": "1 C at 2.20 Å, 5 Br (2 at 2.68, 2 at 2.71 and 1 at 3.21 Å) and 4 Sc (2 at 3.20 and 2 at 3.22 Å) [ScCBr₅ octahedron, uneven bonds, angles 79 to 101°]", "Sc2": "2 C at 2.33 Å (101° apart), 4 Br (1 at 2.73, 1 at 2.79 and 2 at 2.91 Å) and 5 Sc (1 at 2.98, 2 at 3.20 and 2 at 3.22 Å) [ScC₂Br₄ octahedron, angles 76 to 101°]", "C": "6 Sc (2 at 2.20 and 4 at 2.33 Å)", "Br1": "4 Sc at 2.91 Å", "Br2": "4 Sc (2 at 2.71, 1 at 2.79 and 1 at 3.21 Å)", "Br3": "3 Sc (2 at 2.68 and 1 at 2.73 Å)"}, "lowest_mixture_of_other_formulas": [{"formula": "Sc6C2Br7", "space_group": "C2/m", "share_of_atoms": 0.618, "formation_energy_eV_per_atom": -1.608, "structure_is_by_analogy": true}, {"formula": "Sc7CBr12", "space_group": "R3", "share_of_atoms": 0.353, "formation_energy_eV_per_atom": -1.759, "structure_is_from": "the Materials Project"}, {"formula": "Sc", "share_of_atoms": 0.029}], "energy_above_that_mixture_meV_per_atom": -10}, "notes_on_the_results": {"notes": ["Through its 1 C and 5 Br, Sc1 shares edges with 8 Sc, and corners with 2 Sc (Sc–C/Br–Sc 170 to 180°). Through its 2 C and 4 Br, Sc2 shares edges with 8 Sc, and corners with 5 Sc (Sc–C/Br–Sc 170 to 180°).", "The crystal's strongest bonds, judged by their lengths, formed layers before its relaxation, and now form a three-dimensional network. A bond that joins them, Sc–Br, has shortened from 3.51 to 3.21 Å.", "The relaxed crystal is itself among the listed phases, one from OQMD.", "Weak moments appear on a coarse mesh of k-points, but the finest leaves only a net 0.23 μB in its cell of 10 atoms, which counts as a trace."]}, "run_times": {"relaxation_and_ground_state": ["The learned potential PET-MAD, first guess at the structure, which DFT may not use (10 atoms): 24 s on 4 vCPUs (Intel Xeon).", "r²SCAN+rVV10 single point, 2 runs (10 atoms): 9 s (135 k-points, light settings) and 23 s (60 k-points, spin-polarised) on 4 vCPUs (Intel Xeon).", "r²SCAN+rVV10 single point, 11 runs: from 6 s (10 atoms, 135 k-points, spin-polarised, light settings) to 33 s (10 atoms, 450 k-points, spin-polarised) on 16 vCPUs (Intel Xeon), summing to 2.5 min.", "r²SCAN+rVV10 relaxation (10 atoms, 200 k-points, spin-polarised, 5 steps): 24 s on 16 vCPUs (Intel Xeon).", "r²SCAN+rVV10 single point with band energies (10 atoms, 240 k-points, bands at 282 k-points): 14 s on 16 vCPUs (Intel Xeon).", "Together these used 55 vCPU-minutes."]}}